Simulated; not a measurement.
{"formula": "Y4AuAl3", "space_group": "P4/mmm", "property": "optical response and colour of a metal", "method": {"name": "r²SCAN", "program": "dft", "known_error": "In our tests on 21 metals, its reflectance near 633 nm missed the measured one by 4 percentage points in the median, but by 19 to 28 in copper, TiN and AuAl₂, and in an earlier test by 38 in VN."}, "notes": ["The spectrum is that of independent particles, without local fields or spin–orbit coupling. The free electrons' damping isn't calculated, but taken as 0.1 eV. The transitions between bands are smeared by 0.1 eV, and their lifetimes, which would smooth peaks and dips, are left out.", "A reflectance is a flat surface's at normal incidence, and the colour is that of its mirror reflection in daylight. They and ε are means over polarisations. The film is free-standing and has that mean ε, and the sunlight is AM1.5G. The sphere is far smaller than the wavelength, and a value for a range is a mean over photon energy.", "The lowest plasmon is taken as the first energy at which ε₁ rises through zero with an ε₂ under 2, or under 5 if that zero is sharp. The strongest peak of energy loss can lie far higher. Over 8 eV ε₁ often grazes zero, so the plasmon can be many eV wide, and another zero could have counted. Its energy hasn't been tested against measurement."], "values": {"unscreened_plasma_energy_of_free_electrons_eV": 3.38, "least_unscreened_plasma_energy_over_polarisations_eV": 2.58, "polarisation_of_plasmon_and_onset": "across c", "lowest_plasmon_eV": 13.1, "interband_onset_eV": null, "reflectance_percent": {"450 nm": 55, "550 nm": 59, "633 nm": 60, "650 nm": 60}, "permittivity_at_633_nm": {"ε1": -3.2, "ε2": 26}, "interband_ε2": {"0.5 eV": 32, "0.75 eV": 40, "1 eV": 29, "1.25 eV": 27, "1.5 eV": 32, "2 eV": 25, "3 eV": 15, "5 eV": 4.5}, "plasmonic_quality_−ε1/ε2_at_633_nm": 0.12, "colour_CIELAB": {"L*": 81, "a*": 1, "b*": 4, "C*": 4}, "sunlight_absorbed_by_an_opaque_piece_percent": 42, "daylight_through_a_10_nm_film_percent": 21, "width_of_hyperbolic_range_eV": 0.0, "absorption_of_a_small_sphere_in_water_um2_per_um3": {"400 to 700 nm": 15, "700 to 1350 nm": 4.3}, "mean_interband_ε2_from_800_to_2500_nm": 32}, "structure": {"cell": {"a": 3.613, "c": 14.36}, "sites": [["Y", "2g", 0, 0, 0.122], ["Y", "2g", 0, 0, 0.375], ["Au", "1c", 0.5, 0.5, 0], ["Al", "1d", 0.5, 0.5, 0.5], ["Al", "2h", 0.5, 0.5, 0.251]], "relaxed_in": "r²SCAN", "starting_structure": "a calculated one from the Alexandria database"}, "ground_state": {"method": "r²SCAN", "program": "dft", "energy_above_hull_meV_per_atom": 57, "magnetic_order": "none"}, "notes_on_the_results": {"notes": ["The free electrons' plasma energy is 3.38 eV (3.7 across c and 2.6 along c). The plasmon is given for light polarised across c, where the crystal conducts best. That polarisation's ε₁ first rises through zero at 0.65 eV, but with an ε₂ of 30 that is too damped to count as a plasmon. The lowest zero that is sharp, or has little loss, is the plasmon at 13.10 eV.", "Up to 8 eV, the mean ε₂ of the transitions between bands has local peaks of 40 at 0.8 eV, 32 at 1.5 eV and 6.7 at 6.6 eV. For light polarised across c, the ε₂ of the transitions between bands is already over 1 at 0.3 eV, the lowest energy that is looked at, so no onset is given. A clear window, in which it stays under 1 just above the plasmon, is looked for only where the plasmon lies under 5 eV.", "The absorption of a small sphere of it in water has no strong, clear peak between 0.5 and 5 eV, but rises to 110 μm² per μm³ by 5 eV. The sphere's plasmon needs ε₁ near −3.5 and a small ε₂.", "From 0.3 eV, the lowest energy that is looked at, to 0.64 eV, ε₁ is negative for one polarisation and positive for another, and that is the widest of several such stretches. But to count as hyperbolic it has to be larger in size than ε₂ in both, and no such range is 0.05 eV wide. Within that stretch it comes nearest at 0.53 eV, where ε is −15 + 31i across c and 26 + 58i along c."]}, "run_times": {"this_property": ["r²SCAN single point with independent-particle optics (8 atoms, 288 k-points, 113 bands, k·p interpolation between the k-points): 77 s on 4 vCPUs (AMD EPYC)."]}}